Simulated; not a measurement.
{"formula": "CsNaTcCl6", "space_group": "P-31c", "property": "altermagnetism and spin splitting", "method": {"name": "r²SCAN+rVV10", "program": "dft", "known_error": "Its classing of a given order agreed with a second analysis for all 137 antiferromagnets in our tests, so it is as sure as the calculated order and structure."}, "notes": ["These values belong to the calculated collinear order, which may well not be the real one, and another order would have others.", "The remaining notes are on the crystal's structure and ground state.", "Without a U, the gap in r²SCAN+rVV10 of a compound with moments on an open d shell can be several times too narrow.", "r²SCAN+rVV10 can choose the wrong magnetic order, or give one to a crystal that really has none."], "values": {"is_altermagnet": false, "largest_spin_moment_within_a_sphere_μB": 2.07}, "structure": {"cell": {"a": 6.734, "c": 14.97}, "sites": [["Cs", "2b", 0, 0, 0], ["Na", "2c", "1/3", "2/3", 0.25], ["Tc", "2d", "2/3", "1/3", 0.25], ["Cl", "12i", 0.0429, 0.3864, 0.658]], "relaxed_in": "r²SCAN+rVV10", "starting_structure": "a calculated one from the Alexandria database"}, "ground_state": {"method": "r²SCAN+rVV10", "program": "dft", "energy_above_hull_meV_per_atom": 74, "magnetic_order": "antiferromagnetic"}, "notes_on_the_results": {"notes": ["In the calculated order, spins are opposed in 2/3 of the Tc–Tc pairs at 6.73 Å and in 1/3 at 8.43 Å. The real crystal's pattern can be another.", "It isn't an altermagnet, since a translation takes one spin's atoms to the other's, which makes the two spins' bands the same at every k-point. None of the orders that were searched is one."]}}